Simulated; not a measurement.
{"formula": "Dy3Ga5O12", "space_group": "Ia-3d", "property": "relaxed structure and ground state", "method": {"name": "revPBE", "program": "our DFT code", "in_general": "The crystal is relaxed with density functional theory in our DFT code, a plane-wave PAW code, using revPBE, a GGA functional, with spin. DFT starts from a learned potential's guess (PET-MAD or PET-OMat) where that lies near the starting structure, and from the starting structure too where the guess goes far. A few collinear magnetic orders are tried wherever a moment survives, and the relaxation keeps the starting symmetry unless such an order lowers it. All this is at 0 K, for perfectly ordered crystals, without zero-point energy, spin–orbit coupling, a Hubbard U or long-range dispersion forces.", "caveats": ["Holding 4f in the core can leave false steps in formation energy against La and Lu, which keep it in the valence. We haven't measured them in revPBE. A frozen 4f shell overstates the lanthanides' contraction. In our r²SCAN tests against measured cells, insulators' volumes were typically 2% too large with Pr or Nd and 1 to 2% too small with Dy to Tm, against 0.5% too large with Y, La or Lu.", "Our PAW files hold the 4f electrons of Dy in the core, as those of a trivalent ion, so its 4f moments and levels are left out unless a method treats that shell by name."]}, "notes": ["Dy is calculated as trivalent, with its 4f electrons held in the core, so their moment and levels are left out. Its PAW file is pslibrary's, regenerated by Quantum ESPRESSO 7.5's atomic code with an added f projector that was set by agreement with VASP.", "Holding 4f in the core can leave false steps in formation energy against La and Lu, which keep it in the valence. We haven't measured them in revPBE. A frozen 4f shell overstates the lanthanides' contraction. In our r²SCAN tests against measured cells, insulators' volumes were typically 2% too large with Pr or Nd and 1 to 2% too small with Dy to Tm, against 0.5% too large with Y, La or Lu."], "values": {"volume_Å3_per_atom": 12.19, "density_g_per_cm3": 7.0, "formation_energy_eV_per_atom": -2.374, "band_gap_eV": 3.25, "least_direct_gap_eV": 3.25, "magnetic_order_without_4f_moments": "none"}, "structure": {"cell": {"a": 12.495}, "sites": [["Dy", "24c", 0.125, 0, 0.25], ["Ga", "16a", 0, 0, 0], ["Ga", "24d", 0.375, 0, 0.25], ["O", "96h", 0.0267, 0.0552, 0.6506]], "relaxed_in": "revPBE", "starting_structure": "a measured one from the Crystallography Open Database", "before_relaxation": {"space_group": "Ia-3d", "cell": {"a": 12.306}, "sites": [["Dy", "24c", 0.125, 0, 0.25], ["Ga", "16a", 0, 0, 0], ["Ga", "24d", 0.375, 0, 0.25], ["O", "96h", 0.0278, 0.0549, 0.6499]]}}, "measured": ["Measured at 300 K: a = 12.306 Å (Patzke et al., Zeitschrift für Kristallographie - New Crystal Structures 214, 143, 1999; COD 8101510). The relaxed volume is 4.7% larger. In the measured cell, the relaxed fractional coordinates put every atom within 0.02 Å of its measured place."], "notes_on_the_results": {"notes": ["Relaxed Dy₃Ga₅O₁₂: space group Ia-3d, 80 atoms in the primitive cell, 12.19 Å³ per atom, 7.00 g/cm³", "Neighbours: Dy has 8 O (4 at 2.37 and 4 at 2.48 Å). Ga1 has 6 O at 2.03 Å [GaO₆ octahedron, angles 84 to 96°]. Ga2 has 4 O at 1.88 Å [GaO₄ tetrahedron, angles 98 to 115°]. O has 2 Ga at 1.88 and 2.03 Å (126° apart) and 2 Dy at 2.37 and 2.48 Å. The shortest Dy–Ga distance is 3.12 Å, Ga–Ga 3.49 Å and Dy–Dy 3.83 Å.", "Formation energy: −2.374 eV per atom, from hcp Dy (space group P6_3/mmc), α-Ga (space group Cmce) and O₂ molecules.", "Magnetism: no moments survive from a start with parallel spins. Dy's 4f moment is left out, since its 4f electrons are held in the core.", "Band gap (revPBE): 3.25 eV, direct, at Γ."]}, "run_times": {"this_calculation": ["The learned potential PET-OMat, first guess at the structure, which DFT may not use (80 atoms): 10 s on 4 vCPUs (AMD EPYC).", "Our DFT code, revPBE single point, 2 runs (80 atoms): 39 s (4×4×4 k-mesh) and 55 s (3×3×3 k-mesh, spin-polarised) on 16 vCPUs.", "Our DFT code, revPBE relaxation (80 atoms, 3×3×3 k-mesh, 6 steps): 53 s on 16 vCPUs (AMD EPYC).", "Our DFT code, revPBE single point with band energies, 3 runs (80 atoms, 3×3×3 k-mesh): from 21 s (bands at 2 k-points) to 37 s (bands at 8 k-points) on 16 vCPUs (AMD EPYC), summing to 89 s.", "Together these used 64 vCPU-minutes."]}}